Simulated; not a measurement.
{"formula": "YbAg3P2S8", "space_group": "C2/c", "property": "Bader charges", "method": {"name": "r²SCAN, with Bader's analysis of the density", "program": "our DFT code", "known_error": "In our tests on over 100 crystals, our DFT code's and VASP's mean charges of an element differed by 0.01 e in the median, and by about 0.3 e at most, in perchlorates, where our DFT code's match a calculation with all the electrons."}, "notes": ["Sites are numbered by element in the order of the structure's list, and are given only where an element's atoms differ by 0.05 e or more.", "A Bader charge is not an oxidation state: in a salt it's usually smaller, and in an alloy it also counts how the atoms share the space.", "Our own script averages the atoms' charges, and gives any maximum of the density on a bond between two like atoms of a non-metal or metalloid to those atoms.", "Electrons between the atoms, as in an electride, count as an atom's unless the density has a maximum there.", "The values leave out spin–orbit coupling.", "The remaining notes are on the crystal's structure and ground state.", "r²SCAN binds trivalent Yb too weakly, by about 0.6 eV for each Yb atom beyond its usual error, and divalent YbCl₂ by 0.4, in our tests against measurement. It also puts Yb's filled 4f levels too high, which narrows the gap of a compound of divalent Yb or closes it.", "r²SCAN can give a metal moments that are too large, or that the real one lacks, and can choose the wrong order."], "caution": "The crystal's structure or ground state is in some doubt; see the notes after the results.", "structure": {"cell": {"a": 16.943, "b": 9.275, "c": 9.454, "beta": 123.37}, "sites": [["Ag", "4e", 0, 0.0719, 0.25], ["Ag", "8f", 0.1506, 0.1129, 0.772], ["Yb", "4e", 0, 0.4675, 0.25], ["P", "8f", 0.0978, 0.2577, 0.0672], ["S", "8f", 0.0421, 0.3221, 0.5827], ["S", "8f", 0.1254, 0.0527, 0.0216], ["S", "8f", 0.134, 0.2605, 0.3116], ["S", "8f", 0.1697, 0.4063, 0.0227]], "relaxed_in": "r²SCAN", "starting_structure": "a guess, made by putting other elements into another crystal's structure, and relaxing or resizing it with learned potentials"}, "values": {"mean_charges_e": {"Ag": 0.48, "Yb": 1.83, "P": 1.56, "S": -0.8}, "charges_of_unlike_sites_e": {"Ag1": 0.45, "Ag2": 0.5, "S1": -0.86, "S2": -0.7, "S3": -0.82, "S4": -0.82}, "mean_basin_volumes_Å3": {"Ag": 20.1, "Yb": 15.0, "P": 10.1, "S": 26.8}}, "ground_state": {"method": "r²SCAN", "program": "our DFT code", "energy_above_hull_meV_per_atom": 0, "magnetic_order": "antiferromagnetic"}, "notes_on_the_results": {"notes": ["The remaining notes are on the crystal's structure and ground state.", "The ground state's Fermi level lies about 0.1 eV below a gap of about 2.4 eV, with 4 holes between them for every 56 atoms.", "With an open 4f shell on Yb, the crystal may really have a gap: in our tests r²SCAN left none in NaYbS₂, to which HSE06 gave 2.2 eV."]}, "run_times": {"this_property": ["Our DFT code, r²SCAN single point with Bader charges (56 atoms, 72 k-points, spin-polarised): 19 min on 16 vCPUs (Intel Xeon)."]}}